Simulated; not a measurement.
{"formula": "RbTaO3", "space_group": "C2/m", "property": "point defect", "of": {"defect": "Rb vacancy", "site": ["Rb", "4g", 0, 0.234, 0]}, "method": {"name": "HSE06 supercell at one k-point, with the atoms held where r²SCAN left them after a search in PBEsol, and corrected for its size", "program": "VASP 6.6.1, with our DFT code for the band gap and the permittivities, and pydefect 0.10.1 for the correction"}, "notes": ["Only the nearest neighbours are listed, so longer bonds may be left out.", "In such a compound of Ta, HSE06's gap may be too wide as well as too narrow, and the levels' depths err with it.", "The remaining notes are on the crystal's structure and ground state.", "In a wide-gap oxide of Ti, V, Nb, Ta, Mo or W, the gap in r²SCAN is typically 0 to 15% below the measured edge of absorption, by our tests."], "caution": "Some of these results are doubtful; see the notes after them.", "values": {"host_band_gap_eV": 5.13, "stable_charges": null, "transition_levels": [{"charges": "+2/-1", "above_valence_band_eV": null, "below_conduction_band_eV": null}]}, "structure": {"cell": {"a": 9.614, "b": 8.52, "c": 8.169, "beta": 95.06}, "sites": [["Rb", "4g", 0, 0.234, 0], ["Rb", "4i", 0.3382, 0, 0.2608], ["Ta", "4h", 0, 0.1894, 0.5], ["Ta", "4i", 0.2604, 0, 0.6959], ["O", "4i", 0.1227, 0, 0.448], ["O", "4i", 0.3315, 0, 0.909], ["O", "8j", 0.1135, 0.34, 0.3977], ["O", "8j", 0.1197, 0.1672, 0.7111]], "relaxed_in": "r²SCAN", "starting_structure": "a measured one from the Crystallography Open Database"}, "ground_state": {"method": "r²SCAN", "program": "our DFT code", "energy_above_hull_meV_per_atom": 0, "magnetic_order": "none"}, "notes_on_the_results": {"notes": ["Charges from +3 to −1 were calculated, in a supercell of 60 atoms whose images lie 9.6 Å apart. There, at one mean-value k-point, away from Γ, VASP relaxed 21 defect structures with PBEsol, and then, with r²SCAN, the best at each charge that the defect held. A relaxation stops, often at its first step in the second functional, once it is predicted to gain under 4 meV more in the first or 8 meV in the second, and that gain is counted. One that runs out of steps may have up to 50 meV left. The size correction (after Kumagai and Oba) uses a static permittivity of 8 to 22 by axis. Of two sites it is on the one that is lowest at a charge of −1, by 0.13 eV in PBEsol. Its other charges were started only there, and on another site its levels may differ.", "VASP then ran HSE06 on four of the defect's structures and on the perfect cell, with the atoms held. Those are the states that were stable in r²SCAN or might become so, and the hybrid hasn't tested any other charge. The valence-band top is the perfect cell's highest level, moved by r²SCAN's step from its k-point to the true top, and the gap of 5.1 eV is HSE06's by our DFT code. These values leave out spin–orbit coupling, which narrows the ground state's gap by 0.03 eV.", "The study in r²SCAN has these doubts. The closed shell at a charge of +1 came out unstable beside a stable open one, from whose structure it wasn't started. So a lower form or spin of it may have been missed, and its energy and levels aren't settled. The hybrid ran only on its structures, so a level beside a charge of +1 isn't settled here either.", "As the Fermi level rises through the gap, the defect's charge seems to go from +2 to −1. (+2/−1) isn't settled, and came out 1.07 eV above the valence-band top and 4.06 eV below the conduction-band bottom. It takes more than one electron at once (negative U), and there the charge +1 lies 0.27 eV higher and 0 lies 0.40 eV higher.", "Counting from the valence-band top, the study from r²SCAN's energies, in the same gap, has (+2/−1) at 0.98 eV. Not all of that study's levels are settled.", "At a charge of −1, its 4 nearest O (at first 2.77 to 2.85 Å away) move about 0.05 Å outwards. At a charge of +2, with one unpaired electron and 96% of the atoms' spin on two O, one O atom nearby moves 2.5 Å, and then has 1 O at 1.37 Å.", "At a charge of +2, HSE06 leaves a force of 2.2 eV/Å, net of any in the perfect cell, on an atom, so that state might gain up to some tenths of an eV by relaxing."], "on_the_method": {"known_error": "This sort of defect wasn't checked systematically, but donors' levels deeper than 0.1 eV were 0.3 eV from measured ones on average, and anion vacancies' 0.5 eV."}}, "run_times": {"this_property": ["Our DFT code, r²SCAN single point (20 atoms, 32 k-points): 14 s on 4 vCPUs (Intel Xeon 6975P-C).", "Our DFT code, HSE06 single point with band energies (20 atoms, 18 k-points, bands at 4 k-points): 80 s on 16 vCPUs (AMD EPYC).", "Our DFT code, r²SCAN single point with band energies (20 atoms, 75 k-points, bands at 4 k-points): 17 s on 4 vCPUs (Intel Xeon Platinum 8488C).", "Our DFT code, r²SCAN DFPT Γ-point phonons, permittivity and Born charges with their ground state (20 atoms, 32 k-points, further k-points of its own for the field's response): 31 s on 16 vCPUs (AMD EPYC).", "pydefect, finite-size charge corrections, 32 runs: 2 to 4 s each on 4 vCPUs (AMD EPYC), summing to 91 s.", "Its runs, timed or not, include those on the perfect crystal, and the semilocal search for the defect's structures."]}}